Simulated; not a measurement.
{"formula": "Sr2CoTeO6", "space_group": "P-1", "property": "phonon spectrum", "method": {"name": "harmonic phonons by finite displacements in r²SCAN+U", "program": "Our DFT code for the forces and phonopy 4.13 for the interpolation, with our own scripts for the force constants and sums", "known_error": "In our tests of r²SCAN, 11 of 136 crystals with a measured structure had an imaginary mode, and in 7 crystals whose lowest mode was at 20i to 73i cm⁻¹, VASP's lay within 9 cm⁻¹ of it."}, "notes": ["The force constants are from frozen waves at 8 distinct wavevectors, on a superlattice that is at least 11 Å across.", "The LO–TO splitting is from Born charges and ε∞ found by perturbation theory in our DFT code with PBEsol+U, on the crystal as relaxed in PBEsol+U, with a U of 3.32 eV on Co, so the longitudinal modes and the highest frequency are less sure than the rest.", "The zone's boundary is listed only where a wave doubles the cell.", "The dispersion's lines are in the reciprocal axes of the conventional cell, and run from Γ up to the wave that doubles the primitive cell. A point with * is interpolated, which is least sure for the lowest branches, and can make a real mode imaginary. At ζ = 0 the longitudinal modes have their shift for that direction.", "A negative frequency is an imaginary one.", "Wavevectors q are in the reciprocal axes of the conventional cell.", "The values leave out spin–orbit coupling.", "The remaining notes are on the crystal's structure and ground state.", "In our tests on oxides, the gap in r²SCAN with a U missed measured ones by 0.5 eV on average, and was about as often too wide as too narrow.", "r²SCAN+U can choose the wrong magnetic order, or give one to a crystal that really has none.", "With a U, an order of the d orbitals can distort a crystal far more than it really does."], "caution": "Some of these results are doubtful; see the notes after them.", "values": {"has_imaginary_modes": true, "most_imaginary_frequency_cm-1": -24, "most_imaginary_at": "q = (1/2, 0, 1/2)", "highest_frequency_cm-1": 751, "optical_frequencies_at_gamma_cm-1": [51, 61, 129, 130, 149, 150, 154, 161, 197, 211, 220, 225, 259, 273, 323, 355, 370, 381, 396, 414, 427, 556, 558, 639, 652, 657, 730], "frequencies_at_zone_boundary_cm-1": {"q = (1/2, 0, 1/2)": [-24, 89, 106, 115, 120, 134, 136, 149, 160, 171, 186, 206, 207, 233, 252, 280, 297, 326, 357, 385, 392, 414, 445, 461, 557, 643, 652, 658, 700, 728], "q = (0, 0, 1/2)": [68, 77, 87, 102, 115, 122, 134, 144, 162, 163, 198, 204, 217, 229, 242, 248, 291, 335, 364, 372, 375, 399, 456, 464, 605, 608, 614, 616, 722, 751], "q = (0, 1/2, 0)": [70, 72, 91, 110, 117, 122, 138, 144, 166, 169, 195, 207, 218, 228, 246, 264, 287, 321, 363, 375, 385, 411, 443, 455, 606, 607, 617, 618, 721, 751], "q = (1/2, 0, 0)": [72, 76, 100, 101, 109, 119, 126, 137, 164, 168, 199, 205, 216, 228, 239, 249, 298, 325, 359, 375, 378, 406, 449, 468, 605, 607, 615, 616, 723, 751], "q = (0, 1/2, 1/2)": [78, 98, 100, 101, 111, 123, 138, 144, 170, 172, 202, 206, 213, 229, 243, 278, 293, 328, 360, 384, 390, 402, 447, 465, 559, 647, 654, 654, 701, 727], "q = (1/2, 1/2, 1/2)": [80, 89, 92, 108, 117, 126, 157, 165, 172, 176, 192, 212, 218, 219, 239, 284, 292, 299, 378, 391, 394, 409, 423, 436, 613, 614, 617, 618, 719, 749], "q = (1/2, 1/2, 0)": [82, 96, 106, 107, 111, 117, 137, 145, 172, 174, 198, 205, 215, 224, 246, 277, 293, 330, 365, 378, 388, 402, 448, 466, 557, 646, 652, 657, 703, 728]}, "dispersion_cm-1": {"(ζ, 0, 0)": {"ζ = 0": [0, 0, 0, 51, 61, 129, 132, 150, 152, 154, 172, 197, 211, 222, 259, 261, 279, 323, 356, 372, 396, 414, 427, 456, 556, 558, 639, 653, 729, 730], "ζ = 1/4*": [47, 52, 87, 97, 104, 123, 129, 141, 143, 152, 162, 211, 216, 232, 252, 258, 284, 324, 354, 371, 391, 414, 437, 463, 572, 576, 632, 645, 722, 744], "ζ = 1/2": [72, 76, 100, 101, 109, 119, 126, 137, 164, 168, 199, 205, 216, 228, 239, 249, 298, 325, 359, 375, 378, 406, 449, 468, 605, 607, 615, 616, 723, 751]}, "(0, ζ, 0)": {"ζ = 0": [0, 0, 0, 51, 61, 129, 133, 150, 154, 161, 167, 197, 215, 225, 247, 269, 278, 323, 358, 381, 396, 414, 427, 440, 556, 558, 641, 657, 726, 730], "ζ = 1/4*": [49, 52, 85, 101, 110, 124, 134, 138, 140, 159, 167, 211, 218, 232, 253, 270, 275, 320, 356, 380, 390, 420, 430, 448, 572, 577, 633, 648, 721, 743], "ζ = 1/2": [70, 72, 91, 110, 117, 122, 138, 144, 166, 169, 195, 207, 218, 228, 246, 264, 287, 321, 363, 375, 385, 411, 443, 455, 606, 607, 617, 618, 721, 751]}, "(0, 0, ζ)": {"ζ = 0": [0, 0, 0, 51, 61, 129, 132, 150, 151, 154, 172, 197, 212, 220, 252, 270, 277, 323, 357, 373, 396, 414, 427, 455, 556, 558, 640, 653, 728, 730], "ζ = 1/4*": [44, 53, 88, 97, 107, 122, 137, 140, 142, 149, 158, 208, 214, 234, 253, 262, 282, 327, 355, 370, 390, 409, 441, 461, 573, 575, 632, 645, 722, 744], "ζ = 1/2": [68, 77, 87, 102, 115, 122, 134, 144, 162, 163, 198, 204, 217, 229, 242, 248, 291, 335, 364, 372, 375, 399, 456, 464, 605, 608, 614, 616, 722, 751]}}, "density_of_states": {"bin_width_cm-1": 40, "percent_of_modes": [0, 3, 14, 11, 8, 10, 6, 4, 4, 9, 4, 6, 0, 0, 4, 5, 4, 3, 4], "percent_imaginary": "<0.1"}, "mean_frequency_cm-1": null, "zero_point_energy_meV_per_atom": null, "vibrational_entropy_J_per_K_mol_atoms": null, "isochoric_heat_capacity_J_per_K_mol_atoms": null}, "measured": ["Measured on Sr2CoTeO6 (P21/c): highest zone-centre phonon 753 cm⁻¹ (powder, 295 K, unpolarised Raman scattering)."], "structure": {"cell": {"a": 5.603, "b": 5.613, "c": 5.614, "alpha": 60.35, "beta": 60.73, "gamma": 60.29}, "sites": [["Sr", "2i", 0.2481, 0.2507, 0.2528], ["Co", "1a", 0, 0, 0], ["Te", "1h", 0.5, 0.5, 0.5], ["O", "2i", 0.2196, 0.3017, 0.7203], ["O", "2i", 0.2454, 0.7829, 0.6956], ["O", "2i", 0.3176, 0.7368, 0.2037]], "relaxed_in": "r²SCAN+U (U = 2.3 eV on Co)", "starting_structure": "a calculated one from the Alexandria database"}, "ground_state": {"method": "r²SCAN+U", "program": "our DFT code", "energy_above_hull_meV_per_atom": 0, "magnetic_order": "antiferromagnetic"}, "notes_on_the_results": {"notes": ["There are imaginary modes at 1 of the 8 wavevectors that were calculated. The lowest calculated mode is 24i cm⁻¹ at q = (1/2, 0, 1/2). It has 60% of its kinetic energy on O and 40% on Sr. O moves furthest. So the crystal would probably distort at 0 K, unless zero-point motion prevents it. Heat can make such a structure stable, which harmonic phonons can't show.", "The optical frequencies at Γ are without the shift of the longitudinal modes, which takes none above the highest.", "The sums over the modes don't count as values, since they need every mode to be real. With every imaginary mode taken as a real one of the same size, the sums over the zone give a mean frequency of 317 cm⁻¹, a zero-point energy of 59.0 meV per atom, and at 298 K an entropy of 22.7 and a heat capacity of 20.0 J/(K·mol of atoms). The lowest gap in the spectrum runs from 335 to 354 cm⁻¹.", "The forces are those of its calculated antiferromagnetic order at 0 K.", "Its d or f orbitals are ordered, and how its modes split depends on which of their states the search found.", "The remaining notes are on the crystal's structure and ground state.", "The crystal's relaxation began in space group C2/m with 10 atoms in the primitive cell, and didn't keep that symmetry."]}, "run_times": {"this_property": ["Our DFT code, r²SCAN+U single point, 151 runs (spin-polarised): from 22 s (20 atoms, 108 k-points) to 75 s (40 atoms, 54 k-points) on 16 vCPUs (AMD EPYC), summing to 2.1 h.", "Our DFT code, PBEsol+U single point, 4 runs (20 atoms, spin-polarised): from 9 s (24 k-points, light settings) to 20 s (36 k-points) on 4 vCPUs (AMD EPYC), summing to 58 s.", "Our DFT code, PBEsol+U single point (20 atoms, 150 k-points, spin-polarised): 26 s on 16 vCPUs (AMD EPYC).", "Our DFT code, PBEsol+U search for the lowest filling of the orbitals, 2 runs (20 atoms, 12 k-points, spin-polarised, light settings): 8 to 67 s each on 4 vCPUs (AMD EPYC).", "Our DFT code, PBEsol+U relaxation (20 atoms, 36 k-points, spin-polarised, 5 steps): 12 s on 16 vCPUs (AMD EPYC).", "Our DFT code, PBEsol+U single point with band energies, 2 runs (20 atoms, 150 k-points, spin-polarised): 22 s (bands at 16 k-points) and 37 s (bands at 147 k-points) on 16 vCPUs (AMD EPYC).", "Our DFT code, PBEsol+U DFPT permittivity and Born charges with their ground state (20 atoms, 64 k-points, further k-points of its own for the field's response, spin-polarised): 1.9 min on 16 vCPUs (AMD EPYC).", "phonopy, phonon spectrum and thermal properties from given force constants (10 atoms): 5 s on 4 vCPUs (AMD EPYC).", "phonopy, phonon density of states from given force constants (10 atoms): 3 s on 4 vCPUs (AMD EPYC).", "phonopy, phonon dispersion from given force constants (10 atoms): 2 s on 4 vCPUs (AMD EPYC).", "Together these used 35 vCPU-hours."]}}